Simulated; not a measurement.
{"series": "A free film of a compound in the phase rutile (P4₂/mnm) with (110) faces, 4 layers of cations thick, in a 2×1 cell, at its crystal's own lattice, with 2 × (NH3 taken up) on each face of the cell", "what_changes": "the compound", "about": "These values are gathered from the members' own records, and the series may have further members that aren't given here. A pair of members is compared in the methods that have both. The methods disagree on it if two put it in opposite orders, each by more than any stated margin, and it's otherwise too close to tell if one is within that margin. Signs are counted likewise. A percentage is null where the mean size is within the margin. Agreement between methods doesn't show that they're right.", "quantities": [{"quantity": "the mean surface energy of its two faces, against free NH3 at 0 K, in J/m²", "methods_and_checks": ["Single points, in VASP unless another code is named, on r²SCAN+rVV10 structures that the learned potential PET-MAD searched, at 0 K with static nuclei. One-shot HSE06 is HSE06's energy and levels on r²SCAN+rVV10's orbitals, without self-consistency. r²SCAN+rVV10's adsorption energies of water, with no vibrations, against 10 heats measured on oxides' powders: 39% off on average (our mark is 25%), and 10 are too large in size; the changes between them are 59% off (mark 50%), and 26 of 33 go the right way. This missed our marks. r²SCAN+rVV10's adsorption energies of water and ammonia, with no vibrations, against 6 from thermal desorption off single faces of TiO2 and MgO: 24% off on average (our mark is 25%), and 5 are too large in size; the changes between them are 40% off (mark 50%), and 6 of 6 go the right way. This met our marks. r²SCAN+rVV10's surface energies with water, against 7 measured on powders: 62% off on average (our mark is 25%), and 0 are too large in size; the changes between them are 92% off (mark 50%), and 13 of 17 go the right way. This missed our marks. A search with twice the effort, from another seed, found a lower form, by over 0.02 J/m², in 3 of 34 films with an ending or moved ions that keep their phase. The largest gain was 0.09 J/m², or 8% of their mean surface energy. The records give the forms so found, but a film with no such start may have missed as much."], "members": [{"member": "TiO2", "r²SCAN+rVV10": 0.041, "r²SCAN": -0.035, "PBEsol": -0.08, "LDA": -0.156, "one-shot HSE06": -0.01}, {"member": "SnO2", "r²SCAN+rVV10": 0.156, "r²SCAN": 0.086, "PBEsol": -0.043, "LDA": -0.146, "one-shot HSE06": 0.086}, {"member": "GeO2", "r²SCAN+rVV10": -0.008, "r²SCAN": -0.073, "PBEsol": -0.215, "LDA": -0.403, "one-shot HSE06": -0.076}], "agreement": {"margin": 0.02, "all methods": {"on_each_member's_sign": {"agree": 0, "disagree": 2, "too_close_to_tell": 1}, "on_each_pair's_order": {"agree": 2, "disagree": 0, "too_close_to_tell": 1}}, "r²SCAN against r²SCAN+rVV10": {"on_each_member's_sign": {"agree": 1, "disagree": 1, "too_close_to_tell": 1}, "on_each_pair's_order": {"agree": 3, "disagree": 0}, "mean_difference": -0.0703, "mean_absolute_difference_as_percent_of_the_mean_size": 102.9, "mean_absolute_difference_in_changes_between_members_as_percent_of_their_mean_size": 6.7}, "PBEsol against r²SCAN+rVV10": {"on_each_member's_sign": {"agree": 0, "disagree": 2, "too_close_to_tell": 1}, "on_each_pair's_order": {"agree": 3, "disagree": 0}, "mean_difference": -0.176, "mean_absolute_difference_as_percent_of_the_mean_size": 257.1, "mean_absolute_difference_in_changes_between_members_as_percent_of_their_mean_size": 52.4}, "LDA against r²SCAN+rVV10": {"on_each_member's_sign": {"agree": 0, "disagree": 2, "too_close_to_tell": 1}, "on_each_pair's_order": {"agree": 2, "disagree": 0, "too_close_to_tell": 1}, "mean_difference": -0.298, "mean_absolute_difference_as_percent_of_the_mean_size": 436.1, "mean_absolute_difference_in_changes_between_members_as_percent_of_their_mean_size": 120.7}, "one-shot HSE06 against r²SCAN+rVV10": {"on_each_member's_sign": {"agree": 1, "disagree": 0, "too_close_to_tell": 2}, "on_each_pair's_order": {"agree": 3, "disagree": 0}, "mean_difference": -0.063, "mean_absolute_difference_as_percent_of_the_mean_size": 92.2, "mean_absolute_difference_in_changes_between_members_as_percent_of_their_mean_size": 11.6}}}, {"quantity": "the film's energy over the compound's usual crystal, against free NH3 at 0 K, in meV per cation", "methods_and_checks": ["Single points, in VASP unless another code is named, on r²SCAN+rVV10 structures that the learned potential PET-MAD searched, at 0 K with static nuclei. One-shot HSE06 is HSE06's energy and levels on r²SCAN+rVV10's orbitals, without self-consistency. r²SCAN+rVV10's adsorption energies of water, with no vibrations, against 10 heats measured on oxides' powders: 39% off on average (our mark is 25%), and 10 are too large in size; the changes between them are 59% off (mark 50%), and 26 of 33 go the right way. This missed our marks. r²SCAN+rVV10's adsorption energies of water and ammonia, with no vibrations, against 6 from thermal desorption off single faces of TiO2 and MgO: 24% off on average (our mark is 25%), and 5 are too large in size; the changes between them are 40% off (mark 50%), and 6 of 6 go the right way. This met our marks. r²SCAN+rVV10's surface energies with water, against 7 measured on powders: 62% off on average (our mark is 25%), and 0 are too large in size; the changes between them are 92% off (mark 50%), and 13 of 17 go the right way. This missed our marks. A search with twice the effort, from another seed, found a lower form, by over 0.02 J/m², in 3 of 34 films with an ending or moved ions that keep their phase. The largest gain was 0.09 J/m², or 8% of their mean surface energy. The records give the forms so found, but a film with no such start may have missed as much."], "members": [{"member": "TiO2", "r²SCAN+rVV10": 12.3, "r²SCAN": -10.3, "PBEsol": -23.8, "LDA": -46.6, "one-shot HSE06": -2.9}, {"member": "SnO2", "r²SCAN+rVV10": 52.4, "r²SCAN": 28.8, "PBEsol": -14.3, "LDA": -49.0, "one-shot HSE06": 28.7}, {"member": "GeO2", "r²SCAN+rVV10": -2.3, "r²SCAN": -20.5, "PBEsol": -60.0, "LDA": -112.5, "one-shot HSE06": -21.2}], "agreement": {"margin": 3.0, "all methods": {"on_each_member's_sign": {"agree": 0, "disagree": 2, "too_close_to_tell": 1}, "on_each_pair's_order": {"agree": 2, "disagree": 0, "too_close_to_tell": 1}}, "r²SCAN against r²SCAN+rVV10": {"on_each_member's_sign": {"agree": 1, "disagree": 1, "too_close_to_tell": 1}, "on_each_pair's_order": {"agree": 3, "disagree": 0}, "mean_difference": -21.5, "mean_absolute_difference_as_percent_of_the_mean_size": 96.1, "mean_absolute_difference_in_changes_between_members_as_percent_of_their_mean_size": 9.9}, "PBEsol against r²SCAN+rVV10": {"on_each_member's_sign": {"agree": 0, "disagree": 2, "too_close_to_tell": 1}, "on_each_pair's_order": {"agree": 3, "disagree": 0}, "mean_difference": -53.5, "mean_absolute_difference_as_percent_of_the_mean_size": 239.6, "mean_absolute_difference_in_changes_between_members_as_percent_of_their_mean_size": 55.9}, "LDA against r²SCAN+rVV10": {"on_each_member's_sign": {"agree": 0, "disagree": 2, "too_close_to_tell": 1}, "on_each_pair's_order": {"agree": 2, "disagree": 0, "too_close_to_tell": 1}, "mean_difference": -90.2, "mean_absolute_difference_as_percent_of_the_mean_size": 403.7, "mean_absolute_difference_in_changes_between_members_as_percent_of_their_mean_size": 93.8}, "one-shot HSE06 against r²SCAN+rVV10": {"on_each_member's_sign": {"agree": 1, "disagree": 0, "too_close_to_tell": 2}, "on_each_pair's_order": {"agree": 3, "disagree": 0}, "mean_difference": -19.3, "mean_absolute_difference_as_percent_of_the_mean_size": 86.3, "mean_absolute_difference_in_changes_between_members_as_percent_of_their_mean_size": 15.5}}}, {"quantity": "the film's gap, in eV", "methods_and_checks": ["Single points, in VASP unless another code is named, on r²SCAN+rVV10 structures that the learned potential PET-MAD searched, at 0 K with static nuclei. One-shot HSE06 is HSE06's energy and levels on r²SCAN+rVV10's orbitals, without self-consistency. The crystals' ionisation energies in HSE06, one-shot or self-consistent, against 9 from photoemission on oxides and GaN: 7% off on average (our mark is 10%), and 3 are too large in size; the changes between them are 71% off (mark 50%), and 24 of 27 go the right way. This missed our marks. A search with twice the effort, from another seed, found a lower form, by over 0.02 J/m², in 3 of 34 films with an ending or moved ions that keep their phase. The largest gain was 0.09 J/m², or 8% of their mean surface energy. The records give the forms so found, but a film with no such start may have missed as much. With hydrogen on the faces, the levels depend on which of several nearly tied arrangements is lowest. In 33 of our first 94 watered films with several forms, those within 0.1 eV of each other differed by over 0.5 eV in the vacuum's step, and by up to 1.9 eV, or 30% of an ionisation energy. One-shot gaps are wider than self-consistent ones by 10% in TiO2, 32% in CeO2, and within 5% of them in our other compounds that had both."], "members": [{"member": "TiO2", "r²SCAN+rVV10": 2.45, "one-shot HSE06": 4.05}, {"member": "SnO2", "r²SCAN+rVV10": 2.21, "one-shot HSE06": 3.29}, {"member": "GeO2", "r²SCAN+rVV10": 3.08, "one-shot HSE06": 4.3}], "agreement": {"margin": 0.05, "one-shot HSE06 against r²SCAN+rVV10": {"on_each_member's_sign": {"agree": 3, "disagree": 0}, "on_each_pair's_order": {"agree": 3, "disagree": 0}, "mean_difference": 1.3, "mean_absolute_difference_as_percent_of_the_mean_size": 50.4, "mean_absolute_difference_in_changes_between_members_as_percent_of_their_mean_size": 59.8}}}, {"quantity": "the crystal's ionisation energy through the film's faces, as their mean, in eV", "methods_and_checks": ["Single points, in VASP unless another code is named, on r²SCAN+rVV10 structures that the learned potential PET-MAD searched, at 0 K with static nuclei. One-shot HSE06 is HSE06's energy and levels on r²SCAN+rVV10's orbitals, without self-consistency. The crystals' ionisation energies in HSE06, one-shot or self-consistent, against 9 from photoemission on oxides and GaN: 7% off on average (our mark is 10%), and 3 are too large in size; the changes between them are 71% off (mark 50%), and 24 of 27 go the right way. This missed our marks. A search with twice the effort, from another seed, found a lower form, by over 0.02 J/m², in 3 of 34 films with an ending or moved ions that keep their phase. The largest gain was 0.09 J/m², or 8% of their mean surface energy. The records give the forms so found, but a film with no such start may have missed as much. With hydrogen on the faces, the levels depend on which of several nearly tied arrangements is lowest. In 33 of our first 94 watered films with several forms, those within 0.1 eV of each other differed by over 0.5 eV in the vacuum's step, and by up to 1.9 eV, or 30% of an ionisation energy. One-shot gaps are wider than self-consistent ones by 10% in TiO2, 32% in CeO2, and within 5% of them in our other compounds that had both."], "members": [{"member": "TiO2", "r²SCAN+rVV10": 4.51, "one-shot HSE06": 5.19}, {"member": "SnO2", "r²SCAN+rVV10": 5.59, "one-shot HSE06": 6.46}, {"member": "GeO2", "r²SCAN+rVV10": 5.86, "one-shot HSE06": 6.77}], "agreement": {"margin": 0.05, "one-shot HSE06 against r²SCAN+rVV10": {"on_each_member's_sign": {"agree": 3, "disagree": 0}, "on_each_pair's_order": {"agree": 3, "disagree": 0}, "mean_difference": 0.82, "mean_absolute_difference_as_percent_of_the_mean_size": 15.4, "mean_absolute_difference_in_changes_between_members_as_percent_of_their_mean_size": 17.0}}}, {"quantity": "the energy of the change from the bare film, against free NH3 at 0 K, in eV for each (NH3 taken up)", "methods_and_checks": ["Single points, in VASP unless another code is named, on r²SCAN+rVV10 structures that the learned potential PET-MAD searched, at 0 K with static nuclei. One-shot HSE06 is HSE06's energy and levels on r²SCAN+rVV10's orbitals, without self-consistency. r²SCAN+rVV10's adsorption energies of water, with no vibrations, against 10 heats measured on oxides' powders: 39% off on average (our mark is 25%), and 10 are too large in size; the changes between them are 59% off (mark 50%), and 26 of 33 go the right way. This missed our marks. r²SCAN+rVV10's adsorption energies of water and ammonia, with no vibrations, against 6 from thermal desorption off single faces of TiO2 and MgO: 24% off on average (our mark is 25%), and 5 are too large in size; the changes between them are 40% off (mark 50%), and 6 of 6 go the right way. This met our marks. r²SCAN+rVV10's surface energies with water, against 7 measured on powders: 62% off on average (our mark is 25%), and 0 are too large in size; the changes between them are 92% off (mark 50%), and 13 of 17 go the right way. This missed our marks. A search with twice the effort, from another seed, found a lower form, by over 0.02 J/m², in 3 of 34 films with an ending or moved ions that keep their phase. The largest gain was 0.09 J/m², or 8% of their mean surface energy. The records give the forms so found, but a film with no such start may have missed as much."], "members": [{"member": "TiO2", "r²SCAN+rVV10": -0.947, "r²SCAN": -0.754, "PBEsol": -0.72, "LDA": -1.107, "one-shot HSE06": -0.564}, {"member": "SnO2", "r²SCAN+rVV10": -1.824, "r²SCAN": -1.634, "PBEsol": -1.582, "LDA": -2.002, "one-shot HSE06": -1.515}, {"member": "GeO2", "r²SCAN+rVV10": -1.599, "r²SCAN": -1.375, "PBEsol": -1.356, "LDA": -1.876, "one-shot HSE06": -1.232}], "agreement": {"margin": 0.03, "all methods": {"on_each_member's_sign": {"agree": 3, "disagree": 0}, "on_each_pair's_order": {"agree": 3, "disagree": 0}}, "r²SCAN against r²SCAN+rVV10": {"on_each_member's_sign": {"agree": 3, "disagree": 0}, "on_each_pair's_order": {"agree": 3, "disagree": 0}, "mean_difference": 0.202, "mean_absolute_difference_as_percent_of_the_mean_size": 13.9, "mean_absolute_difference_in_changes_between_members_as_percent_of_their_mean_size": 3.9}, "PBEsol against r²SCAN+rVV10": {"on_each_member's_sign": {"agree": 3, "disagree": 0}, "on_each_pair's_order": {"agree": 3, "disagree": 0}, "mean_difference": 0.237, "mean_absolute_difference_as_percent_of_the_mean_size": 16.3, "mean_absolute_difference_in_changes_between_members_as_percent_of_their_mean_size": 1.8}, "LDA against r²SCAN+rVV10": {"on_each_member's_sign": {"agree": 3, "disagree": 0}, "on_each_pair's_order": {"agree": 3, "disagree": 0}, "mean_difference": -0.205, "mean_absolute_difference_as_percent_of_the_mean_size": 14.1, "mean_absolute_difference_in_changes_between_members_as_percent_of_their_mean_size": 13.3}, "one-shot HSE06 against r²SCAN+rVV10": {"on_each_member's_sign": {"agree": 3, "disagree": 0}, "on_each_pair's_order": {"agree": 3, "disagree": 0}, "mean_difference": 0.353, "mean_absolute_difference_as_percent_of_the_mean_size": 24.2, "mean_absolute_difference_in_changes_between_members_as_percent_of_their_mean_size": 8.4}}}, {"quantity": "the mean surface stress, in N/m", "methods_and_checks": ["Single points, in VASP unless another code is named, on r²SCAN+rVV10 structures that the learned potential PET-MAD searched, at 0 K with static nuclei. One-shot HSE06 is HSE06's energy and levels on r²SCAN+rVV10's orbitals, without self-consistency. It hasn't been checked against measurements. A search with twice the effort, from another seed, found a lower form, by over 0.02 J/m², in 3 of 34 films with an ending or moved ions that keep their phase. The largest gain was 0.09 J/m², or 8% of their mean surface energy. The records give the forms so found, but a film with no such start may have missed as much."], "members": [{"member": "TiO2", "r²SCAN+rVV10": 0.46}, {"member": "SnO2", "r²SCAN+rVV10": -0.08}, {"member": "GeO2", "r²SCAN+rVV10": -1.44}]}]}